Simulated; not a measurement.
{"formula": "CeMgSbN", "space_group": "P4/nmm", "property": "electric field gradients and quadrupole couplings", "method": {"name": "r²SCAN", "program": "dft", "known_error": "In our tests on 74 crystals, 83 quadrupole couplings of various elements lay typically 10% from the measured ones, and within 25% four times in five, though small ones can be far off."}, "notes": ["The gradients are for atoms at rest. Vzz is the tensor's principal value of largest size. A coupling is the size of eQVzz/h, for the isotope's tabulated quadrupole moment Q (Stone, IAEA, INDC(NDS)-0833, 2021).", "Spin–orbit coupling is left out, which can move the gradients at and beside Ce and Sb. In our tests it moved some heavy elements' by next to nothing, and Bi's in Bi₂Se₃ by over half.", "The remaining notes are on the crystal's structure and ground state.", "The ground state's two gaps alone don't show whether spin–orbit coupling has inverted the bands.", "With spin–orbit coupling a gap in r²SCAN is usually too narrow, unless the bands are inverted, so it needn't be nearer the real one than the gap without."], "caution": "The crystal's structure or ground state is in some doubt; see the notes after the results.", "structure": {"origin_choice": 2, "cell": {"a": 4.228, "c": 9.62}, "sites": [["Ce", "2c", 0.25, 0.25, 0.3962], ["Mg", "2a", 0.75, 0.25, 0], ["Sb", "2c", 0.25, 0.25, 0.805], ["N", "2b", 0.75, 0.25, 0.5]], "relaxed_in": "r²SCAN", "starting_structure": "a calculated one, made by putting other elements into a structure from the Materials Project or the Crystallography Open Database and relaxing it with the learned potential PET-OMat"}, "values": {"sites": {"Ce": {"Vzz_1e21_V_per_m2": null}, "Mg": {"Vzz_1e21_V_per_m2": -0.019, "asymmetry": 0.0, "isotope": "25Mg", "quadrupole_coupling_size_MHz": 0.093, "highest_NQR_line_MHz": 0.028}, "Sb": {"Vzz_1e21_V_per_m2": 7.15, "asymmetry": 0.0, "Vzz_axis": "along c", "isotope": "121Sb", "quadrupole_coupling_size_MHz": 93.8, "highest_NQR_line_MHz": 28.1}, "N": {"Vzz_1e21_V_per_m2": 0.77, "asymmetry": 0.0, "isotope": "14N", "quadrupole_coupling_size_MHz": 0.382, "highest_NQR_line_MHz": 0.287}}}, "ground_state": {"method": "r²SCAN", "program": "dft", "energy_above_hull_meV_per_atom": 46, "magnetic_order": "none"}, "notes_on_the_results": {"notes": ["In 10²¹ V/m², Vzz comes out as +18.9 (asymmetry 0.00) at Ce. That isn't given as a value, since the f shell may be partly filled, and this calculation can't be relied on for which of its orbitals are filled.", "By Löwdin's projections, Sb's p orbital along the axis of Vzz holds 1.44 electrons, and the two across it 1.50 each on average. These counts move charge from anions to cations, so they compare only between sites with like neighbours, and to about 0.03 electron. In our tests an imbalance of under 0.2 electron followed the gradient poorly.", "The remaining notes are on the crystal's structure and ground state.", "In r²SCAN, a gap as narrow as this crystal's is often half the real one, or less."]}, "run_times": {"this_property": ["r²SCAN single point with electric field gradients (8 atoms, 256 k-points): 36 s on 4 vCPUs (Intel Xeon).", "r²SCAN single point (8 atoms, 256 k-points): 33 s on 4 vCPUs (Intel Xeon).", "Together these used 4.6 vCPU-minutes."]}}